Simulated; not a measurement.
{"formula": "Rb2KNpCl6", "space_group": "P2_1/c", "property": "relaxed structure and formation energy", "method": {"name": "r²SCAN+rVV10", "program": "dft", "known_error": "On compounds of Pa to Cm in our tests, with or without rVV10, it missed over 50 measured formation enthalpies by 0.07 to 0.08 eV per atom and 147 volumes by 2.2% on average."}, "notes": ["A learned potential took the relaxation's first steps, and DFT finished it. No distortion of lower symmetry was looked for, except any that an order of spins or orbitals brings, so the crystal may be unstable against one.", "The values with spin–orbit coupling rest on a further run, with no atom moved and the spins started along c. All the others leave it out. With Pa to Cm we haven't tested the coupling's effect on the formation energy against measurement, and it can differ much between functionals and between programs.", "The hull is built from a list of measured and predicted phases of these elements, in the same method. Most of those were relaxed by a learned potential and then loosely by DFT, which in a few left the potential's cell as it was.", "In our tests the cohesive energies of Th to Cm missed by up to 1 eV per atom.", "A label such as Cl1 counts that element's sites, in the structure's order.", "The formation energy is relative to bcc Rb, bcc K, α-Np and Cl₂ molecules.", "Our list of phases has no other structure of this formula, so none was compared.", "A partly filled 5f shell has several states in r²SCAN, and a calculation can end in one that is up to 0.1 eV per atom above the lowest, with another gap and another ranking of the magnetic orders.", "The moments on neptunium are the spins alone, without the orbital moment, which opposes the spin and is usually as large or larger. The real moments on neptunium, and their order, may be quite different, or they may vanish.", "Neptunium has no stable isotope, so this crystal is radioactive.", "With spin–orbit coupling a gap in r²SCAN+rVV10 is usually too narrow, so it needn't be nearer the real one than the gap without.", "r²SCAN+rVV10 can choose the wrong magnetic order, or give one to a crystal that really has none."], "caution": "Some of these results are doubtful; see the notes after them.", "structure": {"cell": {"a": 7.457, "b": 8.147, "c": 13.291, "beta": 125.34}, "sites": [["Rb", "4e", 0.2806, 0.0799, 0.7502], ["K", "2a", 0, 0, 0], ["Np", "2d", 0.5, 0, 0.5], ["Cl", "4e", 0.1439, 0.0452, 0.2622], ["Cl", "4e", 0.2568, 0.6804, 0.0552], ["Cl", "4e", 0.39, 0.2122, 0.0599]], "relaxed_in": "r²SCAN+rVV10", "before_relaxation": {"source": "a calculated one from the Alexandria database", "space_group": "P2_1/c", "cell": {"a": 7.764, "b": 8.191, "c": 13.572, "beta": 124.89}, "sites": [["Rb", "4e", 0.2745, 0.067, 0.7514], ["K", "2a", 0, 0, 0], ["Np", "2d", 0.5, 0, 0.5], ["Cl", "4e", 0.1562, 0.0454, 0.2684], ["Cl", "4e", 0.2757, 0.6873, 0.0571], ["Cl", "4e", 0.3837, 0.2208, 0.0608]]}}, "values": {"formation_energy_eV_per_atom": -2.389, "energy_above_hull_meV_per_atom": 36, "cohesive_energy_eV_per_atom": 3.93, "band_gap_eV": 1.9, "gap_is_direct": true, "least_direct_gap_eV": 1.9, "density_g_per_cm3": 3.33, "volume_Å3_per_atom": 32.93, "magnetic_order": "ferromagnetic", "kind_of_order_is_decided_in_this_method": false, "net_moment_μB_per_formula_unit": 4.0, "formation_energy_with_spin_orbit_eV_per_atom": -2.365, "band_gap_with_spin_orbit_eV": 1.78, "dimensions_of_bonding": 3, "is_polar": false, "nearest_neighbours_Å": {"Np–Cl": 2.73, "K–Cl": 3.02, "Rb–Cl": 3.24}, "neighbours": {"Rb": "8 Cl at 3.24 to 3.86 Å [1 more Cl at 4.51 Å]", "K": "6 Cl (2 at 3.02, 2 at 3.06 and 2 at 3.07 Å) [KCl₆ octahedron, angles 86 to 94°]", "Np": "6 Cl (2 at 2.73, 2 at 2.74 and 2 at 2.75 Å) [NpCl₆ octahedron]", "Cl1": "1 Np at 2.73 Å, 1 K at 3.02 Å and 2 Rb at 3.24 and 3.25 Å", "Cl2": "1 Np at 2.74 Å, 1 K at 3.06 Å and 3 Rb (1 at 3.27, 1 at 3.48 and 1 at 3.79 Å)", "Cl3": "1 Np at 2.75 Å, 1 K at 3.07 Å and 3 Rb (1 at 3.30, 1 at 3.51 and 1 at 3.86 Å)"}, "lowest_mixture_of_other_formulas": [{"formula": "Rb2NpCl5", "space_group": "Pnma", "share_of_atoms": 0.8, "formation_energy_eV_per_atom": -2.46, "structure_is_by_analogy": true}, {"formula": "KCl", "space_group": "Fm-3m", "share_of_atoms": 0.2, "formation_energy_eV_per_atom": -2.288, "structure_is_from": "the Materials Project"}], "energy_above_that_mixture_meV_per_atom": 36}, "notes_on_the_results": {"notes": ["The magnetic order is undecided, since the lowest states are too close to rank with confidence. The spins lie 7.5 Å or more apart and hardly couple, so they would be paramagnetic at all but the lowest temperatures.", "The band gap is direct, at the zone-boundary point k = (0.5, 0, −1). Both edges of the gap belong to the majority spin. The valence bands are as high at Γ, to within 0.01 eV. r²SCAN puts the filled 5f levels of neptunium too high and the empty ones too low, so the real gap may be much wider than r²SCAN's, as it was by 1.5 to 2 eV in our tests of three dioxides. Here k is in the reciprocal axes of the conventional cell."]}, "run_times": {"relaxation_and_ground_state": ["The learned potential PET-OMat, first guess at the structure, which DFT may not use (20 atoms): 7 s on 4 vCPUs (AMD EPYC).", "r²SCAN+rVV10 single point, 13 runs (spin-polarised): from 16 s (20 atoms, 12 k-points, light settings) to 3.5 min (40 atoms, 32 k-points) on 16 vCPUs, summing to 14 min.", "r²SCAN+rVV10 relaxation (20 atoms, 18 k-points, spin-polarised, 7 steps): 3.6 min on 16 vCPUs (AMD EPYC).", "r²SCAN+rVV10 single point with band energies, 3 runs (20 atoms, spin-polarised): from 41 s (12 k-points, bands at 15 k-points) to 1.8 min (64 k-points, bands at 68 k-points) on 16 vCPUs (AMD EPYC), summing to 3.9 min.", "r²SCAN+rVV10+SOC single point with band energies, 2 runs (20 atoms, 12 k-points): 13 min (bands at 15 k-points) and 24 min (with a search for the band edges over many further k-points) on 16 vCPUs (AMD EPYC).", "Together these used 15 vCPU-hours."]}}